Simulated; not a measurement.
{"formula": "RbTlGa2F8", "space_group": "I-4", "property": "orbital make-up of the electronic states", "method": {"name": "r²SCAN, with Löwdin's projections of the states", "program": "our DFT code", "known_error": "In our tests on 61 crystals, our DFT code and VASP agreed within 0.05 eV on a centre and 1 point on a share nine times in ten, but another choice of orbitals often changes a share by 10 to 60% of itself, and typically moves a centre by 0.1 eV, or by 0.3 for an early metal's d and 0.7 for a metal's p."}, "notes": ["Our DFT code projects the states on free atoms' orbitals, made orthogonal by Löwdin's method, and our own script averages over energy, so counts and shares are approximate.", "A shell's centre is the mean energy of the middle 80% of its filled states, over all its element's atoms, and its marks are the means around their 10% and 90% points. Its count includes its share of the bonds, so a formally empty shell has one too.", "What a shell has below the lowest energy that is counted, as in the 2s bands of N, O and F, is left out, so its count can be short.", "Energies are from the valence-band top, and states are counted down to −12 eV, or −17 for Rb 4p, Tl 6s and Ga 4s. A shell may have gaps between its marks, so its centre is a mean and needn't be a level. Weight in a distant band can pull a mark far out, and the centre too.", "The shares of the highest filled and the lowest empty state are means over any states that are degenerate with them. Those within 0.3 eV can differ, since a flatter band nearby can outweigh that state.", "The rest of the states lies in shells that aren't named, such as most elements' outer s, or in no orbital, as between the atoms. Most metals' empty p shells aren't projected on, so their neighbours' counts and shares take in part of that weight.", "These states are calculated without spin–orbit coupling, which would split Rb 4p and Tl 6p.", "The remaining notes are on the crystal's structure and ground state.", "Without spin–orbit coupling, the gap in r²SCAN of a halide of Tl or Pb is typically about 10% too narrow.", "With spin–orbit coupling a gap in r²SCAN is usually too narrow, so it needn't be nearer the real one than the gap without."], "values": {"filled_shells": {"Rb 4p": {"electrons_per_atom": 6.0, "centre_eV": -7.45, "lower_mark_eV": -7.5, "upper_mark_eV": -6.9}, "Tl 6s": {"electrons_per_atom": 1.9, "centre_eV": -1.14, "lower_mark_eV": -4.1, "upper_mark_eV": 0.0}, "Tl 6p": {"electrons_per_atom": 0.3, "centre_eV": -3.0, "lower_mark_eV": -5.0, "upper_mark_eV": -2.2}, "Ga 4s": {"electrons_per_atom": 0.4, "centre_eV": -5.59, "lower_mark_eV": -5.7, "upper_mark_eV": -5.4}, "Ga 4p": {"electrons_per_atom": 0.6, "centre_eV": -3.63, "lower_mark_eV": -4.0, "upper_mark_eV": -2.7}, "F 2p": {"electrons_per_atom": 5.6, "centre_eV": -2.64, "lower_mark_eV": -4.4, "upper_mark_eV": -1.9}}, "shares_within_0.3_eV_of_the_valence_band_top_percent": {"Tl 6s": 61, "F 2p": 33, "Ga 4p": 2, "the rest": 3}, "shares_within_0.3_eV_of_the_conduction_band_bottom_percent": {"Tl 6p": 34, "Ga 4s": 28, "F 2p": 12, "Ga 4p": 3, "Tl 6s": 2, "the rest": 21}, "shares_of_the_highest_filled_state_percent": {"Tl 6s": 61, "F 2p": 35, "Ga 4p": 2, "the rest": 2}, "shares_of_the_lowest_empty_state_percent": {"Tl 6p": 37, "Ga 4s": 20, "F 2p": 9, "Ga 4p": 6, "the rest": 29}}, "structure": {"cell": {"a": 5.837, "c": 12.273}, "sites": [["Rb", "2a", 0, 0, 0], ["Tl", "2c", 0, 0.5, 0.25], ["Ga", "2b", 0, 0, 0.5], ["Ga", "2d", 0, 0.5, 0.75], ["F", "8g", 0.1442, 0.2095, 0.4194], ["F", "8g", 0.145, 0.7078, 0.8312]], "relaxed_in": "r²SCAN", "starting_structure": "a calculated one from the Alexandria database"}, "ground_state": {"method": "r²SCAN", "program": "our DFT code", "energy_above_hull_meV_per_atom": 74, "magnetic_order": "none"}, "notes_on_the_results": {"notes": ["The highest energy at which Rb 4p holds most of the states is −7.41 eV, and the next band begins 1.60 eV above that."]}, "run_times": {"this_property": ["Our DFT code, r²SCAN single point with density of states (12 atoms, 5×5×5 k-mesh, 11×11×11 k-mesh for the density of states): 22 s on 16 vCPUs (Intel Xeon)."]}}